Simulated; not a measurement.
{"formula": "Zr2Ni2GaSb", "space_group": "I-42d", "property": "relaxed structure and formation energy", "method": {"name": "r²SCAN", "program": "dft", "known_error": "On alloys and other crystals with few anions or none in our tests, it missed measured formation enthalpies by 0.05 eV per atom and volumes by 1.5% on average. Its competing phases and elements may have used one too. Put on one zero, their energies agreed within 0.13 meV per atom in nine of ten, but about one magnetic run in fifty ended in another state."}, "notes": ["A learned potential took the relaxation's first steps, and DFT finished it. No distortion of lower symmetry was looked for, except any that an order of spins or orbitals brings, so the crystal may be unstable against one.", "The values with spin–orbit coupling rest on a further run, with no atom moved. All the others leave it out.", "The hull is built from a list of measured and predicted phases of these elements, in the same method. Most of those were relaxed by a learned potential and then loosely by DFT, which in a few left the potential's cell as it was.", "In our tests the cohesive energies of 22 transition metals missed by 0.4 eV per atom on average, and a compound carries its elements' errors in proportion.", "Our list of phases has no other structure of this formula, so none was compared.", "In an intermetallic compound, boride, carbide or silicide of a transition metal, the gap in r²SCAN can be too wide as well as too narrow."], "structure": {"cell": {"a": 6.005, "c": 11.986}, "sites": [["Zr", "8c", 0, 0, 0.2427], ["Ni", "8d", 0.2495, 0.25, 0.125], ["Ga", "4a", 0, 0, 0], ["Sb", "4b", 0, 0, 0.5]], "relaxed_in": "r²SCAN", "before_relaxation": {"source": "a calculated one from the Open Quantum Materials Database", "space_group": "I-42d", "cell": {"a": 6.039, "c": 12.068}, "sites": [["Zr", "8c", 0, 0, 0.243], ["Ni", "8d", 0.2494, 0.25, 0.125], ["Ga", "4a", 0, 0, 0], ["Sb", "4b", 0, 0, 0.5]]}}, "values": {"formation_energy_eV_per_atom": -0.792, "energy_above_hull_meV_per_atom": 0, "cohesive_energy_eV_per_atom": 5.14, "band_gap_eV": 0.71, "gap_is_direct": true, "least_direct_gap_eV": 0.71, "density_g_per_cm3": 7.55, "volume_Å3_per_atom": 18.01, "magnetic_order": "none", "formation_energy_with_spin_orbit_eV_per_atom": -0.791, "band_gap_with_spin_orbit_eV": 0.71, "least_direct_gap_with_spin_orbit_eV": 0.71, "dimensions_of_bonding": 3, "is_polar": false, "nearest_neighbours_Å": {"Zr–Ni": 2.55, "Ni–Ga": 2.6, "Ni–Sb": 2.6}, "neighbours": {"Zr": "4 Ni (2 at 2.55 and 2 at 2.65 Å), 3 Ga (1 at 2.91 and 2 at 3.00 Å) and 3 Sb (2 at 3.00 and 1 at 3.08 Å)", "Ni": "4 Zr (2 at 2.55 and 2 at 2.65 Å), 2 Ga at 2.60 Å and 2 Sb at 2.60 Å", "Ga": "4 Ni at 2.60 Å and 6 Zr (2 at 2.91 and 4 at 3.00 Å)", "Sb": "4 Ni at 2.60 Å and 6 Zr (4 at 3.00 and 2 at 3.08 Å)"}, "lowest_mixture_of_other_formulas": [{"formula": "ZrNiGa", "space_group": "P-62m", "share_of_atoms": 0.46, "formation_energy_eV_per_atom": -0.691, "structure_is_from": "the Materials Project"}, {"formula": "Zr3Ni4Sb4", "space_group": "I-42m", "share_of_atoms": 0.347, "formation_energy_eV_per_atom": -0.731, "structure_is_from": "OQMD"}, {"formula": "Zr5GaSb3", "space_group": "P6_3/mcm", "share_of_atoms": 0.122, "formation_energy_eV_per_atom": -0.873, "structure_is_by_analogy": true}, {"formula": "ZrNi3", "space_group": "P6_3/mmc", "share_of_atoms": 0.072, "formation_energy_eV_per_atom": -0.441, "structure_is_from": "the Materials Project"}], "energy_above_that_mixture_meV_per_atom": -83}, "notes_on_the_results": {"notes": ["The formation energy is relative to ω-Zr (lower in r²SCAN than its usual form), ferromagnetic fcc Ni, α-Ga and rhombohedral Sb.", "The relaxed crystal is itself among the listed phases, one from OQMD.", "No moments survive from a start with parallel spins.", "The band gap is direct, at Γ."]}, "run_times": {"relaxation_and_ground_state": ["The learned potential PET-OMat, first guess at the structure, which DFT may not use (12 atoms): 7 s on 4 vCPUs (Intel Xeon).", "r²SCAN single point, 4 runs (12 atoms): from 14 s (75 k-points) to 29 s (75 k-points, spin-polarised) on 4 vCPUs (AMD EPYC), summing to 89 s.", "r²SCAN relaxation (12 atoms, 5×5×5 k-mesh, 4 steps): 25 s on 4 vCPUs (AMD EPYC).", "r²SCAN single point with band energies, 2 runs (12 atoms, 5×5×5 k-mesh): 18 s (bands at 7 k-points) and 35 s (bands at 70 k-points) on 4 vCPUs (AMD EPYC).", "r²SCAN+SOC single point with band energies (12 atoms, 75 k-points, bands at 8 k-points): 19 s on 16 vCPUs (AMD EPYC).", "Together these used 17 vCPU-minutes."]}}